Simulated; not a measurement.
{"material": "amorphous SiO₂/largely crystalline HfO₂ with an oxide layer of Sc, at 10.9×10¹⁴ cations/cm²", "family": "thinner and thicker dipole layers between amorphous silica and largely crystalline hafnia", "design": {"dopant": "Sc", "codopant": null, "share": 50, "cations": 12}, "added_cations_1e14_per_cm2": {"Sc": 10.88}, "method": "Learned potentials made this structure. NEP89 quenched the two films, and PET-MAD relaxed them, and then, with every mass set to 25 u, melted the middle of the stack at 5000 K, held it at 3200 K for 4.5 ps, cooled it to 1400 K in 9 ps and then to 100 K, and relaxed it. r²SCAN at 500 eV (PAW, Γ point, dipole correction) then relaxed it for up to 12 steps, towards 0.12 eV/Å. Atoms tagged 0 stayed where the potentials put them, and those tagged 2 moved as one body. The undoped stacks' and crystalline oxides' values were calculated beforehand in the DFT code, with the same PAW files. A threshold shift is the vacuum step of a blank, which is the same stack with a layer of HfO₂, less this stack's. The blank's layer has as many cations as this one. What HSE06 adds to the blank is taken from a blank with eight. No cell was tested for whether bonds still join the silica to the hafnia.", "check_against_measurements": "At this dose the method failed its check. With La, Al and Y, mean shifts from the blank were 0.37 V off, where predicting no shift gives 0.29, though the three came out in the measured order. From the stack with no layer, which wasn't the check's zero, they were 0.20 V off. The measured values were interpolated or scaled from other doses, and the other elements and quantities are unchecked at this one. Measured with Sc alone, in other stacks: −0.05 V for a whole film of its oxide, with fixed charge taken out (Adachi et al., ECS Transactions 11(4), 157, 2007).", "limits": "There is no silicon channel, gate metal or fixed charge, and the layer was put at the interface by hand. The potentials have no explicit long-range electrostatics. PET-MAD's energies favour large dipoles more than r²SCAN's do, so it probably exaggerates differences between layers. The slab's free faces can set its gap. The melt's height is fixed by an assumed volume for each oxide, which the added thickness mostly repeats.", "note": "This is one small glass. Its step scatters from glass to glass by 0.6 to 1.2 V, depending on the layer, so only the mean of many is a prediction. A state's shares are as the DFT code divides it among the atoms, and another division would give other shares.", "zero_of_the_shifts": "The blank only adds HfO₂ to HfO₂, which should shift nothing, yet its vacuum step lies 0.41 ± 0.05 V from that of the stack with no layer, for an unknown cause. So the zero of these shifts is unsure by about that much, and those from the blank were mostly more negative than the measured ones. This layer's mean shift is negative from the blank and positive from the stack with no layer, so the calculation doesn't show which way it moves a threshold.", "threshold_shift_of_all_cells_V": {"mean": -0.152, "standard_error": 0.078, "cells": 127, "mean_from_the_stack_with_no_layer": 0.263}, "r2SCAN": {"vacuum_step_hafnia_less_silica_eV": -2.934, "slab_gap_eV": 3.328, "highest_filled_state_shares": {"O": 0.95, "Si": 0.03, "Hf": 0.0, "Sc": 0.02}, "lowest_empty_state_shares": {"O": 0.4, "Si": 0.0, "Hf": 0.59, "Sc": 0.01}, "threshold_shift_V": 1.079, "largest_force_left_eV_per_angstrom": 0.483, "dopants": {"Sc": {"effective_coordination_number": 4.93, "oxygen_bond_angstrom": 2.094, "share_of_its_oxygens_on_Si": 0.51, "share_of_its_oxygens_on_Hf": 0.35}}, "Si_O_Si_bridges": 39, "oxygens_on_one_Si": 18, "O_O_bonds": 0}, "structure_from_the_learned_potentials": {"cell_angstrom": [10.5, 10.5, 30.0], "elements": "O O Si O O Si O Si Si O O O Si O O O O O O O O O O Si O O O O O Si Si O Si Si O O O O Si O O O O Si Si O Si Si Si O O Si Si O Si O O O Si O O O Si O Si O O Si O O O Si O O Hf O O O Hf O Hf O O O O O O Hf O O Hf O O O O O Hf O Hf O Hf O Hf O Hf Hf O Hf Hf Hf O Hf O O Hf O O Hf O Hf O Hf O O O O O O O O Hf Hf O Hf O O O O Hf O Hf O O O Sc Sc O O O O O O O Sc O Sc O Sc O Sc Sc O O Sc O O Sc O Sc Sc Sc O O O", "tags": "101110010000011110111100011001100101111000100010100000101101001000011010121221211211122112111121122211222212222121212122112212211112111222211212111111111111111111111111111111", "positions_angstrom": [[5.062, 8.541, 11.569], [4.267, 9.809, 8.866], [2.412, 1.057, 11.92], [0.211, 5.435, 14.857], [0.985, 0.625, 12.54], [1.011, 0.326, 6.818], [6.202, 9.382, 6.945], [6.576, 3.084, 13.278], [4.406, 6.244, 7.287], [1.91, 1.123, 5.717], [3.037, 5.492, 7.678], [6.726, 3.792, 5.258], [10.164, 8.204, 6.706], [1.305, 6.483, 9.804], [0.485, 9.883, 15.222], [2.693, 7.854, 12.934], [7.457, 2.563, 12.008], [7.624, 4.59, 7.676], [2.548, 8.944, 10.525], [8.291, 0.768, 20.687], [5.708, 6.308, 14.443], [2.581, 0.979, 10.3], [8.337, 10.475, 7.936], [10.288, 6.881, 9.247], [7.386, 8.302, 8.984], [1.73, 3.932, 9.37], [8.208, 8.96, 11.844], [5.408, 3.419, 7.539], [9.9, 5.67, 8.241], [3.533, 8.787, 11.858], [2.395, 6.14, 17.197], [10.489, 1.35, 7.524], [3.357, 1.663, 6.244], [1.762, 5.086, 10.507], [8.288, 2.269, 6.604], [0.863, 4.937, 11.839], [3.315, 4.923, 11.106], [2.958, 2.508, 12.367], [9.037, 7.616, 12.058], [9.252, 4.658, 5.754], [2.946, 2.609, 7.525], [0.332, 9.541, 6.093], [1.605, 7.524, 17.138], [2.288, 4.052, 7.853], [7.985, 3.82, 6.286], [8.599, 2.178, 9.24], [7.313, 2.219, 10.354], [4.647, 9.438, 7.325], [2.762, 10.128, 9.413], [0.233, 6.815, 6.071], [1.908, 10.267, 8.043], [6.268, 4.406, 8.529], [8.918, 1.454, 7.842], [4.84, 5.424, 5.921], [3.571, 4.015, 12.43], [10.433, 8.205, 8.32], [3.257, 9.348, 15.414], [6.488, 3.597, 9.904], [7.622, 9.087, 7.599], [9.373, 6.963, 10.579], [4.16, 0.255, 6.472], [5.475, 5.844, 8.496], [0.132, 4.428, 16.069], [4.175, 7.852, 7.078], [10.364, 5.351, 6.709], [8.543, 8.26, 6.546], [1.026, 4.237, 6.852], [7.328, 5.964, 14.22], [7.918, 6.458, 15.656], [4.233, 2.712, 5.328], [6.617, 0.785, 10.311], [5.255, 3.833, 5.943], [3.088, 0.715, 17.189], [6.775, 0.789, 24.682], [7.068, 2.456, 20.623], [6.778, 4.288, 24.692], [1.524, 0.787, 24.683], [5.622, 0.97, 17.192], [2.82, 9.529, 24.314], [5.695, 7.835, 20.963], [7.074, 6.057, 20.652], [9.545, 2.537, 22.923], [5.765, 0.802, 21.083], [0.456, 0.812, 20.948], [0.404, 2.665, 19.107], [9.217, 7.789, 24.735], [6.823, 6.035, 22.73], [4.472, 4.258, 19.425], [8.19, 4.317, 20.671], [6.82, 9.539, 22.725], [1.759, 6.026, 20.63], [3.197, 9.36, 18.871], [2.99, 4.336, 20.796], [2.992, 7.682, 20.697], [6.824, 2.545, 22.728], [8.236, 7.823, 20.916], [9.63, 4.306, 19.213], [1.572, 6.033, 22.73], [2.822, 2.533, 24.316], [6.776, 7.79, 24.684], [7.068, 9.636, 20.618], [3.115, 5.962, 18.718], [8.072, 9.535, 24.309], [4.292, 9.531, 22.923], [0.158, 0.787, 23.209], [8.072, 2.535, 24.313], [5.709, 9.67, 19.067], [8.072, 6.036, 24.316], [2.821, 6.031, 24.318], [0.157, 7.786, 23.21], [3.965, 7.783, 24.74], [4.229, 0.78, 18.86], [3.97, 4.281, 24.742], [5.897, 9.608, 15.38], [5.406, 7.783, 23.213], [0.456, 7.774, 21.1], [4.294, 6.033, 22.93], [9.802, 0.774, 19.164], [1.524, 7.783, 24.686], [0.161, 4.286, 23.213], [5.679, 2.582, 19.117], [1.892, 9.484, 20.58], [9.217, 0.783, 24.734], [9.544, 9.537, 22.917], [5.613, 7.761, 17.316], [3.965, 0.778, 24.736], [1.574, 2.543, 22.729], [8.248, 6.254, 18.876], [0.437, 0.764, 17.409], [0.434, 9.412, 19.17], [4.562, 7.844, 19.237], [5.411, 4.285, 23.217], [0.287, 6.062, 19.218], [1.787, 2.568, 20.596], [0.441, 4.281, 21.058], [4.297, 2.536, 22.929], [1.57, 9.534, 22.726], [9.22, 4.284, 24.736], [5.406, 0.783, 23.21], [5.681, 4.262, 21.085], [9.63, 7.8, 19.484], [1.528, 4.286, 24.691], [8.316, 2.506, 18.843], [9.545, 6.036, 22.926], [6.903, 6.063, 17.252], [6.947, 2.504, 17.209], [1.538, 4.716, 17.018], [6.09, 2.047, 14.45], [9.416, 4.422, 17.161], [3.625, 2.782, 15.722], [3.002, 4.835, 13.724], [0.413, 2.841, 15.702], [8.388, 9.434, 18.816], [1.817, 9.539, 16.818], [2.956, 0.805, 20.528], [1.228, 9.373, 13.447], [3.339, 10.324, 12.602], [6.714, 9.298, 10.6], [5.643, 5.955, 19.189], [4.592, 0.77, 15.4], [4.739, 7.955, 15.364], [7.358, 4.306, 14.072], [3.127, 2.748, 18.824], [2.119, 2.478, 16.966], [8.187, 0.852, 16.62], [10.48, 7.813, 12.871], [4.527, 4.525, 15.127], [6.0, 4.294, 16.889], [1.281, 6.089, 13.317], [9.955, 1.006, 15.726], [6.816, 9.803, 17.104], [8.11, 6.574, 12.947], [3.615, 6.114, 16.128], [5.153, 3.849, 12.845]]}, "structure_after_r2SCAN": {"cell_angstrom": [10.5, 10.5, 30.0], "elements": "O O Si O O Si O Si Si O O O Si O O O O O O O O O O Si O O O O O Si Si O Si Si O O O O Si O O O O Si Si O Si Si Si O O Si Si O Si O O O Si O O O Si O Si O O Si O O O Si O O Hf O O O Hf O Hf O O O O O O Hf O O Hf O O O O O Hf O Hf O Hf O Hf O Hf Hf O Hf Hf Hf O Hf O O Hf O O Hf O Hf O Hf O O O O O O O O Hf Hf O Hf O O O O Hf O Hf O O O Sc Sc O O O O O O O Sc O Sc O Sc O Sc Sc O O Sc O O Sc O Sc Sc Sc O O O", "tags": "101110010000011110111100011001100101111000100010100000101101001000011010121221211211122112111121122211222212222121212122112212211112111222211212111111111111111111111111111111", "positions_angstrom": [[5.268, 8.684, 11.524], [4.267, 9.809, 8.866], [2.599, 1.257, 11.812], [0.29, 5.708, 14.513], [1.23, 0.892, 12.589], [1.011, 0.326, 6.818], [6.202, 9.382, 6.945], [6.851, 3.492, 13.094], [4.406, 6.244, 7.287], [1.91, 1.123, 5.717], [3.037, 5.492, 7.678], [6.726, 3.792, 5.258], [10.164, 8.204, 6.706], [1.341, 6.544, 9.736], [0.421, 9.977, 14.954], [3.04, 8.001, 12.93], [7.628, 2.688, 11.937], [7.624, 4.59, 7.676], [2.612, 9.059, 10.585], [8.501, 0.958, 20.27], [5.931, 6.411, 14.404], [2.624, 1.071, 10.205], [8.337, 10.475, 7.936], [10.288, 6.881, 9.247], [7.386, 8.302, 8.984], [1.731, 3.927, 9.364], [8.582, 9.342, 11.579], [5.408, 3.419, 7.539], [9.9, 5.67, 8.241], [3.751, 8.959, 11.781], [2.43, 6.357, 16.75], [10.489, 1.35, 7.524], [3.357, 1.663, 6.244], [1.844, 5.154, 10.393], [8.288, 2.269, 6.604], [1.025, 4.992, 11.76], [3.463, 5.092, 10.842], [3.272, 2.68, 12.134], [9.254, 7.943, 11.919], [9.252, 4.658, 5.754], [2.946, 2.609, 7.525], [0.332, 9.541, 6.093], [1.594, 7.712, 16.716], [2.288, 4.052, 7.853], [7.985, 3.82, 6.286], [8.599, 2.178, 9.24], [7.348, 2.28, 10.327], [4.647, 9.438, 7.325], [2.782, 10.187, 9.382], [0.233, 6.815, 6.071], [1.908, 10.267, 8.043], [6.268, 4.406, 8.529], [8.918, 1.454, 7.842], [4.84, 5.424, 5.921], [3.798, 4.213, 12.154], [10.433, 8.205, 8.32], [3.126, 9.572, 15.042], [6.481, 3.633, 9.917], [7.622, 9.087, 7.599], [9.422, 7.033, 10.579], [4.16, 0.255, 6.472], [5.475, 5.844, 8.496], [0.239, 4.596, 15.626], [4.175, 7.852, 7.078], [10.364, 5.351, 6.709], [8.543, 8.26, 6.546], [1.026, 4.237, 6.852], [7.553, 6.315, 14.014], [8.177, 6.788, 15.429], [4.233, 2.712, 5.328], [6.572, 0.891, 10.327], [5.255, 3.833, 5.943], [3.095, 0.879, 16.829], [7.044, 1.007, 24.138], [7.321, 2.662, 20.084], [7.047, 4.506, 24.148], [1.793, 1.005, 24.138], [5.628, 1.094, 16.638], [3.089, 9.747, 23.769], [5.932, 8.081, 20.462], [7.311, 6.284, 20.098], [9.814, 2.755, 22.379], [5.967, 1.006, 20.541], [0.67, 1.016, 20.433], [0.734, 2.894, 18.556], [9.486, 8.007, 24.19], [7.092, 6.253, 22.186], [4.786, 4.426, 18.769], [8.426, 4.546, 20.128], [7.089, 9.757, 22.181], [1.992, 6.222, 20.084], [3.384, 9.561, 18.408], [3.246, 4.576, 20.197], [3.21, 7.893, 20.237], [7.093, 2.763, 22.184], [8.482, 8.034, 20.391], [9.855, 4.462, 18.689], [1.841, 6.251, 22.186], [3.091, 2.751, 23.772], [7.045, 8.008, 24.139], [7.299, 9.832, 20.072], [3.26, 6.24, 18.199], [8.34, 9.753, 23.764], [4.561, 9.749, 22.379], [0.427, 1.005, 22.664], [8.342, 2.753, 23.768], [5.908, 9.873, 18.538], [8.341, 6.254, 23.771], [3.09, 6.248, 23.774], [0.426, 8.004, 22.665], [4.234, 8.001, 24.196], [4.42, 0.972, 18.4], [4.239, 4.499, 24.198], [5.756, 9.788, 14.816], [5.675, 8.001, 22.668], [0.672, 8.021, 20.543], [4.564, 6.251, 22.385], [9.97, 0.994, 18.734], [1.793, 8.001, 24.141], [0.43, 4.504, 22.669], [5.948, 2.688, 18.564], [2.09, 9.69, 20.064], [9.486, 1.001, 24.189], [9.812, 9.755, 22.373], [5.616, 8.028, 16.787], [4.234, 0.996, 24.192], [1.844, 2.761, 22.185], [8.375, 6.529, 18.322], [0.466, 1.038, 16.918], [0.68, 9.626, 18.592], [4.721, 8.07, 18.775], [5.68, 4.503, 22.672], [0.452, 6.239, 18.74], [2.088, 2.834, 20.069], [0.697, 4.469, 20.547], [4.566, 2.753, 22.385], [1.839, 9.752, 22.182], [9.489, 4.502, 24.192], [5.675, 1.001, 22.666], [5.935, 4.443, 20.493], [9.829, 7.998, 18.916], [1.796, 4.504, 24.146], [8.63, 2.65, 18.408], [9.814, 6.254, 22.382], [6.82, 6.354, 16.759], [6.947, 2.6, 16.494], [1.626, 4.893, 16.603], [6.416, 2.735, 14.494], [9.51, 4.544, 16.685], [3.654, 2.864, 15.279], [3.194, 5.02, 13.428], [0.526, 3.037, 15.204], [8.611, 9.701, 18.336], [1.733, 9.754, 16.565], [3.161, 1.02, 20.042], [1.481, 9.552, 13.348], [3.567, 10.527, 12.483], [6.894, 9.439, 10.539], [5.806, 6.241, 18.718], [4.322, 0.838, 15.029], [4.604, 8.122, 14.818], [7.755, 4.736, 13.622], [3.406, 2.933, 18.312], [2.113, 2.643, 16.615], [8.193, 1.027, 16.024], [10.735, 8.04, 12.658], [4.593, 4.614, 14.864], [5.812, 4.534, 16.712], [1.491, 6.288, 13.094], [10.019, 1.204, 15.203], [6.816, 9.948, 16.468], [8.15, 7.162, 12.826], [3.59, 6.369, 15.62], [5.377, 4.118, 12.633]]}, "run_times": ["melt and quench of 2 cells with the learned potential PET-MAD, 64 runs (174 atoms): 2,165 to 7,647 s each on 4 vCPUs (AMD EPYC, Intel Xeon).", "r²SCAN relaxation, 128 runs (174 atoms): 92 to 1,336 s each on 16 vCPUs (AMD EPYC, Intel Xeon).", "HSE06 single point, 4 runs (174 atoms): 486 to 856 s each on 16 vCPUs (AMD EPYC, Intel Xeon)."]}